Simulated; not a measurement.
{"formula": "ZnGaPS", "space_group": "R3m", "property": "quasiparticle band gap", "method": {"name": "G₀W₀ from r²SCAN, without phonons or spin–orbit coupling, but for the values that name the coupling", "program": "dft", "known_error": "In our tests on 44 semiconductors without heavy atoms, none an oxide, G₀W₀ from r²SCAN missed the measured band gap by 0.15 eV on average, and was more often too wide."}, "notes": ["For the gap with spin–orbit coupling, each band edge is moved as the coupling moves it in r²SCAN.", "The DFT code gives the quasiparticle levels, and our own scripts extrapolate them in plane waves and k-points and interpolate them onto a denser mesh of k-points.", "Coordinates of k are in the reciprocal axes of the conventional cell."], "caution": "Some of these results are doubtful; see the notes after them.", "structure": {"cell": {"a": 3.834, "c": 18.836}, "sites": [["Zn", "3a", 0, 0, 0], ["Ga", "3a", 0, 0, 0.4972], ["P", "3a", 0, 0, 0.1242], ["S", "3a", 0, 0, 0.6218]], "relaxed_in": "r²SCAN", "starting_structure": "a calculated one from the Materials Project"}, "values": {"band_gap_eV": 3.03, "gap_type": "indirect, but nearly direct", "valence_top_at": "Γ", "conduction_bottom_at": "zone-boundary point k = (0, 0.5, 1)", "least_direct_gap_eV": 3.04, "least_direct_gap_at": "Γ", "numerical_error_eV": 0.06, "quasiparticle_weight_at_valence_top": 0.78, "quasiparticle_weight_at_conduction_bottom": 0.8, "gap_between_the_same_states_in_r²SCAN_eV": 2.28, "gap_between_the_same_states_with_bare_exchange_eV": 8.1, "band_gap_with_spin_orbit_eV": 3.0, "least_direct_gap_with_spin_orbit_eV": 3.02}, "ground_state": {"method": "r²SCAN", "program": "dft", "energy_above_hull_meV_per_atom": 25, "band_gap_eV": 2.28, "magnetic_order": "none"}, "notes_on_the_results": {"notes": ["Other k-points, in another valley or along a flat band, lie so near an edge in energy that whether the gap is direct is too close to tell. Taken at face value, the conduction band is 0.02 eV higher at Γ than at the zone-boundary point k = (0, 0.5, 1).", "On 196 k-points, with the screening and the empty bands cut off at 100 eV, G₀W₀'s gap is an unconverged 2.96 eV. Extrapolating the mesh, from 128 and 196 points, changes that by +0.01 eV. Extrapolating the basis, by runs with harder PAW files and cutoffs of up to 400 eV on a coarser mesh, and by a remainder that is fitted to higher cutoffs in small cells, changes it by +0.06 eV. The numerical error is about ±0.06 eV, mostly from the basis."]}, "run_times": {"this_property": ["G₀W₀@r²SCAN quasiparticle energies with their ground state, 7 runs (4 atoms): from 6 s (4 k-points, 199 bands, 100 eV screening cutoff) to 45 s (196 k-points, 199 bands, 100 eV screening cutoff) on 4 vCPUs, summing to 2.2 min.", "r²SCAN single point with band energies (4 atoms, 108 k-points, bands at 38 k-points): 8 s on 4 vCPUs (Intel Xeon Platinum 8259CL).", "r²SCAN+SOC single point with band energies (4 atoms, 108 k-points, with a search for the band edges over many further k-points): 13 s on 4 vCPUs (Intel Xeon Platinum 8259CL).", "Together these used 10 vCPU-minutes."]}}